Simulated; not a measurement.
{"formula": "Ta6Mn5Ru", "space_group": "Immm", "property": "optical response and colour of a metal", "method": {"name": "r²SCAN", "program": "dft", "known_error": "In our tests on 21 metals, its reflectance near 633 nm missed the measured one by 4 percentage points in the median, but by 19 to 28 in copper, TiN and AuAl₂, and in an earlier test by 38 in VN."}, "notes": ["The spectrum is that of independent particles, without local fields or spin–orbit coupling. The free electrons' damping isn't calculated, but taken as 0.1 eV. The transitions between bands are smeared by 0.1 eV, and their lifetimes, which would smooth peaks and dips, are left out.", "A reflectance is a flat surface's at normal incidence, and the colour is that of its mirror reflection in daylight. They and ε are means over polarisations. The film is free-standing and has that mean ε, and the sunlight is AM1.5G. The sphere is far smaller than the wavelength, and a value for a range is a mean over photon energy.", "The lowest plasmon is taken as the first energy at which ε₁ rises through zero with an ε₂ under 2, or under 5 if that zero is sharp. The strongest peak of energy loss can lie far higher. Over 8 eV ε₁ often grazes zero, so the plasmon can be many eV wide, and another zero could have counted. Its energy hasn't been tested against measurement."], "values": {"unscreened_plasma_energy_of_free_electrons_eV": 4.29, "least_unscreened_plasma_energy_over_polarisations_eV": 4.21, "polarisation_of_plasmon_and_onset": "none, as they are those of the mean ε", "lowest_plasmon_eV": 22.59, "interband_onset_eV": null, "reflectance_percent": {"450 nm": 59, "550 nm": 59, "633 nm": 57, "650 nm": 57}, "permittivity_at_633_nm": {"ε1": 22, "ε2": 34}, "interband_ε2": {"0.5 eV": 4.0, "0.75 eV": 8.4, "1 eV": 13, "1.25 eV": 17, "1.5 eV": 23, "2 eV": 34, "3 eV": 30, "5 eV": 16}, "colour_CIELAB": {"L*": 81, "a*": -1, "b*": 0, "C*": 1}, "sunlight_absorbed_by_an_opaque_piece_percent": 45, "daylight_through_a_10_nm_film_percent": 11, "width_of_hyperbolic_range_eV": 0.0, "absorption_of_a_small_sphere_in_water_um2_per_um3": {"400 to 700 nm": 6.8, "700 to 1350 nm": 2.3}, "mean_interband_ε2_from_800_to_2500_nm": 13}, "structure": {"cell": {"a": 4.335, "b": 6.132, "c": 12.992}, "sites": [["Ta", "4g", 0, 0.2437, 0], ["Ta", "8l", 0, 0.2531, 0.3307], ["Mn", "2b", 0, 0.5, 0.5], ["Mn", "4i", 0, 0, 0.1666], ["Mn", "4j", 0.5, 0, 0.3335], ["Ru", "2c", 0.5, 0.5, 0]], "relaxed_in": "r²SCAN", "starting_structure": "a calculated one from the Alexandria database"}, "ground_state": {"method": "r²SCAN", "program": "dft", "energy_above_hull_meV_per_atom": 0, "magnetic_order": "none"}, "notes_on_the_results": {"notes": ["The free electrons' plasma energy is 4.29 eV (4.3 along a, 4.4 along b and 4.2 along c). The mean ε₁ first rises through zero at 0.71 eV, but with an ε₂ of 12 that is too damped to count as a plasmon. The lowest zero that is sharp, or has little loss, is the plasmon at 22.59 eV.", "Up to 8 eV, the mean ε₂ of the transitions between bands has a local peak of 37 at 2.4 eV. It is already over 1 at 0.3 eV, the lowest energy that is looked at, so no onset is given. A clear window, in which it stays under 1 just above the plasmon, is looked for only where the plasmon lies under 5 eV.", "Between 0.5 and 5 eV, a small sphere of it in water absorbs with its most prominent peak at 0.68 eV, where its cross-section for each volume is 5.9 μm² per μm³ and ε is −2.8 + 12i for the polarisation that absorbs most. By 5 eV that cross-section has risen further, to 33. The sphere's plasmon needs ε₁ near −3.5 and a small ε₂.", "From 3.01 eV to 3.07 eV, ε₁ is negative for one polarisation and positive for another. But to count as hyperbolic it has to be larger in size than ε₂ in both, and no such range is 0.05 eV wide. Within that stretch it comes nearest at 3.03 eV, where ε is 0.37 + 29i along a, −0.40 + 29i along b and 0.47 + 29i along c."]}, "run_times": {"this_property": ["r²SCAN single point with independent-particle optics (12 atoms, 360 k-points, 180-point k-mesh for the optics, 200 bands, k·p interpolation between the k-points): 3.8 min on 4 vCPUs (AMD EPYC)."]}}